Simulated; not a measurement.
{"subject": "Diffusion of one Pd adatom on Mo(110)", "series": ["Adatoms on Mo(110), in which the adatom changes", "Pd adatoms on metals' bcc (110) faces, in which the substrate's metal changes"], "substrate": "The cell has Mo₆₄ and one adatom, in 10.89 × 10.89 Å at 109°, and is 22.2 Å high. It was cut from the bcc crystal (a = 3.143 Å in r²SCAN+rVV10), with close-packed rows along x, and its lowest 32 atoms are held. The clean slab was relaxed in each semilocal method, also from one random shake, which found nothing lower by over 0.02 eV. No other reconstruction was tried, whatever the real face does.", "method": {"r²SCAN+rVV10": "Plane-wave PAW in the DFT code, with a cutoff of 450 eV (the middle of a smooth one), 3 × 3 k-points centred on Γ, Gaussian smearing of 0.15 eV extrapolated to zero, and a dipole correction. Sites and saddles were run without spin, unless a test of each found a lower magnetic state. Each site and saddle is converged to 0.03 eV/Å on DFT's own forces, and each saddle's DFT curvature along its path is negative or nearly zero, unless a doubt says otherwise. Forces had an SCF tolerance of 1e-6 eV an atom, which is looser than the default. Each energy had the default, and the program's search for lower electronic states.", "PBEsol": "Converged in the same way at its own lattice constant (-0.4%), with a cutoff of 420 eV. Its points began at r²SCAN+rVV10's, and it had no search of its own for other sites or paths.", "RPBE": "Converged in the same way at its own lattice constant (+1.0%), with a cutoff of 420 eV. Its points began at r²SCAN+rVV10's, and it had no search of its own for other sites or paths.", "search": "The learned potential PET-MAD-S v1.6.0 and then PET-OMAD-S v1.0.0, corrected to this case's 10 r²SCAN+rVV10 points, proposed the structures. From 6 unlike places it found 1 site and traced 2 paths between sites, and 2 exchanges with one surface atom, of which DFT followed the lowest if it came within about 0.6 eV of the hops. Every energy here is DFT's, but which sites a saddle joins, and the stability of each point in other directions, rest on that corrected potential. An exchange that DFT didn't follow can still end far below the adatom's lowest site.", "left_out": "The energies have no zero-point or thermal part, and no spin–orbit coupling. The cell is neutral, and the surface has no defects but those named."}, "known_errors": ["Against 87 measured barriers on flat faces, mostly of metals, r²SCAN+rVV10's median error is 26% (0.08 eV), more often too high than too low, which misses our mark of 20%. Between cases that share an adatom or a substrate and differ by over 0.1 eV, it has the right order in 169 of 186 pairs, with a mean error of 47% of the mean difference. The measurements have errors too, and those of different laboratories sometimes differ severalfold. On the 67 that all three have, the median errors are 25% in r²SCAN+rVV10, 26% in PBEsol and 19% in RPBE.", "Against 26 measured adsorption energies of metal atoms, nearly all on metals, r²SCAN+rVV10's median error is 26% (0.53 eV; always guessing the measured median gives 15%), and it binds too strongly in 21. That misses our mark of 10%.", "A harder search from other starts, begun on another potential, was made for 24 random cases of this sort. It changed none of 31 barriers by over 0.03 eV, and 2 more had a value in only one of the searches. Rearranged structures are only met by chance, and it met one over 0.1 eV below the usual search's lowest in 1 of those cases. In one its lowest site was 1.6 eV (20%) higher.", "In 15 random cases on flat metals, two more layers with a finer k-mesh and more vacuum changed barriers by a mean of 0.01 eV (2% of their mean size) and at most 0.03 eV, and adsorption energies by a mean of 0.04 eV (1% or less of their mean size) and at most 0.14 eV. In 1 case the larger cell gave no barrier. In one more the two cells' lowest sites were unlike structures, 2.8 eV apart.", "In 11 random cases on flat metals, a wider cell changed barriers by a mean of 0.01 eV (3% of their mean size) and at most 0.07 eV, and adsorption energies by a mean of 0.04 eV (1% of their mean size) and at most 0.11 eV. In one more the two cells' lowest sites were unlike structures, 1.1 eV apart."], "meanings": "An adsorption energy is from the clean slab and the free atom, and is negative where the atom binds. A barrier for hopping is the highest saddle on the lowest route that was found from the adatom's lowest site to a copy of it, less that site's energy. A structure counts as rearranged, and not as a site, if an atom of the slab has left its place, or if the adatom lies over 2 Å below where it would touch the slab from above (by covalent radii).", "energies_eV": {"barrier for hopping, in the easiest direction": {"r²SCAN+rVV10": 0.453, "PBEsol": 0.457, "RPBE": 0.39}, "adsorption energy": {"r²SCAN+rVV10": -4.82, "PBEsol": -4.83, "RPBE": -3.77}}, "agreement_between_methods": ["The barrier for hopping spans 0.067 eV among these 3 methods, or 15% of their mean size.", "The adsorption energy spans 1.060 eV among these 3 methods, or 24% of their mean size.", "They agree on the sign of each energy that more than one of them gives."], "rates_per_second": {"about": "At 25, 100, 250 and 400 °C, for crossing one copy of that saddle from the site that its barrier counts from, by transition-state theory with no tunnelling or recrossing. Every method takes r²SCAN+rVV10's prefactors, which treat the adatom alone, on a held slab, as a quantum harmonic oscillator. The prefactors haven't been checked against measurements, and an error of 0.1 eV in a barrier changes a rate 49-fold at 25 °C and 5.6-fold at 400 °C.", "hopping, in the easiest direction": {"prefactor": "1.4e12, 1.4e12, 1.4e12, 1.4e12 (from vibrations of 1.3, 2.8 and 5.1 THz at the site, and 2.6 and 5.2 THz across the saddle)", "r²SCAN+rVV10": "3.1e4, 1.1e6, 6.0e7, 5.6e8", "PBEsol": "2.6e4, 9.3e5, 5.5e7, 5.2e8", "RPBE": "3.5e5, 7.5e6, 2.4e8, 1.7e9", "fastest_over_slowest": "14, 8, 4.4, 3.2"}}, "routes_in_r²SCAN+rVV10": {"barrier for hopping, in the easiest direction": "Routes of this height span the whole plane. On the corrected potential one of them has 1 move, of 2.7 Å, and advances by (-0.9, 2.6) Å."}, "sites_and_saddles_in_r²SCAN+rVV10": {"lowest site": {"place": "a long bridge (the lattice's own site)", "nearest_neighbours_A": "2 Mo at 2.55, 1 Mo at 2.91, 1 Mo at 2.92", "height_over_the_clean_slab's_outermost_atom_A": 1.95, "most_displaced_atom_of_the_slab": "Mo, by 0.08 Å", "adatom's_Bader_charge_e": -0.56, "adatom's_Hirshfeld_moment_muB": 0.0, "change_in_the_work_function_eV": -0.19, "atoms_around_the_adatom_A": "Pd 0.00 0.00 0.00; Mo -0.95 -1.35 -1.94; Mo 0.96 1.35 -1.94; Mo -1.80 1.27 -1.90; Mo 1.81 -1.28 -1.90; Mo 0.00 0.00 -4.07"}, "saddle of the hop": {"energy_over_the_lowest_site_eV": 0.453, "place": "a short bridge", "nearest_neighbours_A": "2 Mo at 2.50", "height_over_the_clean_slab's_outermost_atom_A": 2.02, "most_displaced_atom_of_the_slab": "Mo, by 0.09 Å", "adatom's_Bader_charge_e": -0.51, "adatom's_Hirshfeld_moment_muB": 0.0, "change_in_the_work_function_eV": -0.16, "adatom's_rough_share_of_the_motion_along_the_path": 0.96, "atoms_around_the_adatom_A": "Pd 0.00 0.00 0.00; Mo -1.45 0.00 -2.04; Mo 1.45 0.00 -2.04; Mo -0.45 -2.55 -1.98; Mo 0.45 2.55 -1.98; Mo 2.27 -2.56 -2.00; Mo -2.27 2.56 -2.00"}}, "clean_surface": {"work_function_eV": {"r²SCAN+rVV10": 4.75, "PBEsol": 4.72, "RPBE": 4.43}, "top_layer's_d_band_centre_from_the_Fermi_level_eV": {"r²SCAN+rVV10": {"Mo": -0.22}}}, "free_atom": {"moment_muB": {"r²SCAN+rVV10": 0.0, "PBEsol": 0.0, "RPBE": 0.0}}, "run_times": ["r²SCAN+rVV10 relaxation of a bulk metal in the DFT code (1 atoms): 9 s on 8 vCPUs (AMD EPYC).", "r²SCAN+rVV10 relaxation of a clean slab (64 atoms): 388 s on 16 vCPUs (AMD EPYC).", "search for sites and paths on the learned potential PET-MAD-S v1.6.0 (65 atoms): 234 s on 8 vCPUs (AMD EPYC).", "r²SCAN+rVV10 single points that steer the search in the DFT code, 3 runs (65 atoms): 77 to 178 s each on 16 vCPUs (AMD EPYC).", "search for sites and paths on the learned potential PET-OMAD-S v1.0.0, corrected to the DFT points so far, 5 runs (65 atoms): 56 to 174 s each on 8 vCPUs (AMD EPYC, Intel Xeon).", "r²SCAN+rVV10 points that settle a minimum, and its search for lower states, in the DFT code (65 atoms): 432 s on 16 vCPUs (AMD EPYC).", "r²SCAN+rVV10 points that settle a saddle, and its search for lower states, in the DFT code (65 atoms): 572 s on 16 vCPUs (AMD EPYC).", "r²SCAN+rVV10 single point of a clean slab, with the search for lower states, in the DFT code (64 atoms): 391 s on 16 vCPUs (AMD EPYC).", "r²SCAN+rVV10 states of a free atom in the DFT code (1 atoms): 108 s on 8 vCPUs (AMD EPYC).", "r²SCAN+rVV10 single points for the adatom's vibrations in the DFT code, 2 runs (65 atoms): 179 to 255 s each on 16 vCPUs (AMD EPYC).", "PBEsol relaxation of a bulk metal in the DFT code (1 atoms): 7 s on 8 vCPUs (AMD EPYC).", "PBEsol relaxation of a clean slab, 2 runs (64 atoms): 19 to 195 s each on 16 vCPUs (AMD EPYC).", "PBEsol single point of a clean slab, with the search for lower states, in the DFT code (64 atoms): 199 s on 16 vCPUs (AMD EPYC).", "PBEsol states of a free atom in the DFT code (1 atoms): 14 s on 8 vCPUs (AMD EPYC).", "PBEsol points that settle a minimum, and its search for lower states, in the DFT code (65 atoms): 204 s on 16 vCPUs (AMD EPYC).", "PBEsol points that settle a saddle, and its search for lower states, in the DFT code (65 atoms): 211 s on 16 vCPUs (AMD EPYC).", "RPBE relaxation of a bulk metal in the DFT code (1 atoms): 7 s on 8 vCPUs (AMD EPYC).", "RPBE relaxation of a clean slab, 2 runs (64 atoms): 21 to 323 s each on 16 vCPUs (AMD EPYC).", "RPBE single point of a clean slab, with the search for lower states, in the DFT code (64 atoms): 215 s on 16 vCPUs (AMD EPYC).", "RPBE states of a free atom in the DFT code (1 atoms): 18 s on 8 vCPUs (AMD EPYC).", "RPBE points that settle a minimum, and its search for lower states, in the DFT code (65 atoms): 253 s on 16 vCPUs (AMD EPYC).", "RPBE points that settle a saddle, and its search for lower states, in the DFT code (65 atoms): 223 s on 16 vCPUs (AMD EPYC)."]}